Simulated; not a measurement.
{"formula": "InVSe3", "space_group": "P2_1/m", "property": "band gap and magnetic moments under pressure", "method": {"name": "r²SCAN, from cells of slightly less and more volume with the shape and atoms relaxed, at 0 K", "program": "dft", "known_error": "In our tests of r²SCAN on nine mostly stiff crystals without moments, the gap's dE/d ln V was on average 1.0 eV from the measured one and its dE/dP 7 meV per GPa, though a soft crystal's error per GPa can be many times that, and those tests say nothing of a magnet's slopes."}, "notes": ["The remaining notes are on the crystal's structure and ground state.", "r²SCAN can choose the wrong magnetic order, or give one to a crystal that really has none."], "caution": "The crystal's structure or ground state is in some doubt; see the notes after the results.", "structure": {"cell": {"a": 6.89, "b": 3.898, "c": 9.008, "beta": 94.38}, "sites": [["In", "2e", 0.1764, 0.25, 0.3993], ["V", "2e", 0.4213, 0.25, 0.8682], ["Se", "2e", 0.0687, 0.25, 0.6803], ["Se", "2e", 0.5203, 0.25, 0.3194], ["Se", "2e", 0.7379, 0.25, 0.9958]], "relaxed_in": "r²SCAN", "starting_structure": "a calculated one from the Alexandria database"}, "values": {"gap_slope_with_pressure_meV_per_GPa": null, "gap_slope_with_log_volume_eV": null, "least_direct_gap_slope_with_log_volume_eV": null, "log_moment_slope_with_log_volume": null, "hydrostatic_bulk_modulus_GPa": null}, "ground_state": {"method": "r²SCAN", "program": "dft", "energy_above_hull_meV_per_atom": 54, "band_gap_eV": 0.39, "magnetic_order": "antiferromagnetic"}, "notes_on_the_results": {"notes": ["Under pressure the structure rearranges, with atoms moving by up to 0.07 Å, so the numbers that follow may be far off, and don't count as results. With 1% less and more volume (steps of 0.01 in ln V), and the shape and atoms relaxed, in the same magnetic order, the pressure changes by +0.14 and −0.17 GPa, which is a bulk modulus of 15.4 GPa. Each 1% of volume changes a by 0.46%, b by 0.01% and c by 0.47%, and the angles too. The r²SCAN gap changes by +16 meV when squeezed and by −11 meV when stretched. Those make no single slope. The squeezed side alone gives a dE/d ln V of −1.56 eV and the stretched side −1.11, and neither counts as a result. The least direct gap changes by +17 meV when squeezed and by −13 meV when stretched, so its dE/d ln V is −1.50 eV and its dE/dP is 97.6 meV per GPa. The integral of the spin density's size, which is 0.53 μB per atom, changes by −0.09% when squeezed and by +0.08% when stretched, so d ln m/d ln V is 0.09.", "The remaining notes are on the crystal's structure and ground state.", "Without a U, the gap in r²SCAN of a compound with moments on an open d shell can be several times too narrow."]}, "run_times": {"this_property": ["r²SCAN relaxation in a fixed cell, 9 runs (20 atoms, 80 k-points, spin-polarised): from 65 s (4 steps) to 2.3 min (6 steps) on 16 vCPUs (AMD EPYC), summing to 14 min.", "r²SCAN single point with band energies, 3 runs (20 atoms, 80 k-points, bands at 35 k-points, spin-polarised): 29 to 34 s each on 16 vCPUs (AMD EPYC), summing to 94 s.", "Together these used 4.1 vCPU-hours."]}}